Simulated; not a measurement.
{"formula": "CoAl2O4", "space_group": "Fd-3m", "property": "band gap", "method": {"name": "HSE06, without phonons or spin–orbit coupling", "program": "dft", "known_error": "In our tests on 44 magnetic insulators of 3d metals, HSE06 missed the measured gap, mostly an edge of absorption, by 0.7 eV on average, and was usually too wide."}, "notes": ["Excitations within a partly filled d shell can absorb light far below this gap.", "The remaining notes are on the crystal's structure and ground state.", "r²SCAN+U can choose the wrong magnetic order, or give one to a crystal that really has none."], "structure": {"origin_choice": 2, "cell": {"a": 8.107}, "sites": [["Co", "8a", 0.125, 0.125, 0.125], ["Al", "16d", 0.5, 0.5, 0.5], ["O", "32e", 0.2647, 0.2647, 0.2647]], "relaxed_in": "r²SCAN+U (U = 2.3 eV on Co)", "starting_structure": "a calculated one from the Materials Project"}, "values": {"band_gap_eV": 5.1, "gap_type": "indirect", "valence_top_at": "X", "conduction_bottom_at": "L", "least_direct_gap_eV": 5.19, "least_direct_gap_at": "X", "sizes_of_the_largest_moments_within_atomic_spheres_μB": {"Co": 2.51}}, "measured": ["Measured on Al2CoO4 (Fd-3m): band gap 3.9 eV (powder, nanostructure, diffuse reflectance).", "Measured: ordered moment 1.9 μB (spinel, for Co, collinear, along [001]).", "Measured: ordered moment 2.4 μB (spinel, powder, for Co, 1.6 K, zero-field 59Co NMR with measured hyperfine coupling).", "Measured: ordered moment 1.9 μB (spinel, for Co, 3 K, neutron powder diffraction)."], "ground_state": {"method": "r²SCAN+U", "program": "dft", "energy_above_hull_meV_per_atom": 0, "band_gap_eV": 4.04, "magnetic_order": "antiferromagnetic"}, "run_times": {"this_property": ["HSE06 single point with band energies (14 atoms, 4×4×4 k-mesh, bands at 1 k-point, spin-polarised): 38 s on 16 vCPUs (Intel Xeon)."]}}